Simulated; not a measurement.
{"formula": "ScNiZn3", "space_group": "Pm-3m", "property": "optical response and colour of a metal", "method": {"name": "r²SCAN", "program": "dft", "known_error": "In our tests on 21 metals, its reflectance near 633 nm missed the measured one by 4 percentage points in the median, but by 19 to 28 in copper, TiN and AuAl₂, and in an earlier test by 38 in VN."}, "notes": ["The spectrum is that of independent particles, without local fields or spin–orbit coupling. The free electrons' damping isn't calculated, but taken as 0.1 eV. The transitions between bands are smeared by 0.1 eV, and their lifetimes, which would smooth peaks and dips, are left out.", "A reflectance is a flat surface's at normal incidence, and the colour is that of its mirror reflection in daylight. They and ε are means over polarisations. The film is free-standing and has that mean ε, and the sunlight is AM1.5G. The sphere is far smaller than the wavelength, and a value for a range is a mean over photon energy.", "The lowest plasmon is taken as the first energy at which ε₁ rises through zero with an ε₂ under 2, or under 5 if that zero is sharp. The strongest peak of energy loss can lie far higher. Over 8 eV ε₁ often grazes zero, so the plasmon can be many eV wide, and another zero could have counted. Its energy hasn't been tested against measurement."], "structure": {"cell": {"a": 6.06}, "sites": [["Sc", "3c", 0, 0.5, 0.5], ["Ni", "3d", 0.5, 0, 0], ["Zn", "1b", 0.5, 0.5, 0.5], ["Zn", "8g", 0.2133, 0.2133, 0.2133]], "relaxed_in": "r²SCAN", "starting_structure": "a calculated one from the Open Quantum Materials Database"}, "values": {"unscreened_plasma_energy_of_free_electrons_eV": 3.07, "lowest_plasmon_eV": 13.39, "interband_onset_eV": null, "reflectance_percent": {"450 nm": 48, "550 nm": 56, "633 nm": 67, "650 nm": 68}, "permittivity_at_633_nm": {"ε1": -11, "ε2": 14}, "interband_ε2": {"0.5 eV": 124, "0.75 eV": 51, "1 eV": 42, "1.25 eV": 38, "1.5 eV": 24, "2 eV": 13, "3 eV": 10, "5 eV": 7.7}, "plasmonic_quality_−ε1/ε2_at_633_nm": 0.78, "colour_CIELAB": {"L*": 80, "a*": 8, "b*": 10, "C*": 12}, "sunlight_absorbed_by_an_opaque_piece_percent": 36, "daylight_through_a_10_nm_film_percent": 36, "absorption_of_a_small_sphere_in_water_um2_per_um3": {"400 to 700 nm": 22, "700 to 1350 nm": 4.4}, "mean_interband_ε2_from_800_to_2500_nm": 48}, "ground_state": {"method": "r²SCAN", "program": "dft", "energy_above_hull_meV_per_atom": 16, "magnetic_order": "none"}, "notes_on_the_results": {"notes": ["The mean ε₁ first rises through zero at 3.24 eV, but with an ε₂ of 9.6 that is too damped to count as a plasmon. The lowest zero that is sharp, or has little loss, is the plasmon at 13.39 eV.", "Up to 8 eV, the mean ε₂ of the transitions between bands has local peaks of 12 at 4.0 eV and 8.1 at 5.8 eV. It is already over 1 at 0.3 eV, the lowest energy that is looked at, so no onset is given. A clear window, in which it stays under 1 just above the plasmon, is looked for only where the plasmon lies under 5 eV.", "Between 0.5 and 5 eV, a small sphere of it in water absorbs with its most prominent peak at 4.45 eV, where its cross-section for each volume is 83 μm² per μm³ and ε is −2.8 + 5.7i. The sphere's plasmon needs ε₁ near −3.5 and a small ε₂."]}, "run_times": {"this_property": ["r²SCAN single point with independent-particle optics (15 atoms, 7×7×7 k-mesh, 196 bands, k·p interpolation between the k-points): 86 s on 4 vCPUs (AMD EPYC)."]}}